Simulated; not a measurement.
{"formula": "Ti3Sn", "space_group": "Cmcm", "property": "magnetic moments under pressure", "method": {"name": "r²SCAN, from cells of slightly less and more volume with the shape and atoms relaxed, at 0 K", "program": "dft", "known_error": "In our tests of r²SCAN on three strongly magnetic metals, the net moment's fall with pressure was within 12% of the measured one in two of them, but three times too small in YFe₂, and in 29 crystals whose d ln m/d ln V was 1 or more, another meta-GGA found no magnetic order in half, and typically differed by a factor of two in the rest."}, "notes": ["The values leave out spin–orbit coupling.", "The remaining notes are on the crystal's structure and ground state.", "r²SCAN can give a metal moments that are too large, or that the real one lacks, and can choose the wrong order."], "caution": "The crystal's structure or ground state is in some doubt; see the notes after the results.", "values": {"log_moment_slope_with_log_volume": 1.25, "hydrostatic_bulk_modulus_GPa": 116}, "structure": {"cell": {"a": 6.152, "b": 9.91, "c": 4.728}, "sites": [["Ti", "4c", 0, 0.1392, 0.25], ["Ti", "8g", 0.2408, 0.4086, 0.25], ["Sn", "4c", 0, 0.6675, 0.25]], "relaxed_in": "r²SCAN", "starting_structure": "a calculated one from the Materials Project"}, "ground_state": {"method": "r²SCAN", "program": "dft", "energy_above_hull_meV_per_atom": 0, "magnetic_order": "antiferromagnetic"}, "notes_on_the_results": {"notes": ["With 2% less and more volume (steps of 0.02 in ln V), and the shape and atoms relaxed, in the same magnetic order, the pressure changes by +2.42 and −2.21 GPa, which is a bulk modulus of 116 GPa. Each 1% of volume changes a by 0.38%, b by 0.33% and c by 0.29%.", "The integral of the spin density's size, which is 0.47 μB per atom, changes by −2.48% when squeezed and by +2.51% when stretched, so d ln m/d ln V is 1.25.", "The remaining notes are on the crystal's structure and ground state.", "The crystal's relaxation began in space group P6_3/mmc with 8 atoms in the primitive cell, and didn't keep that symmetry.", "Against the structure on which the magnetic orders were first compared, the lowest one's relaxation strains the crystal by up to 4.4% and shifts atoms by up to 0.26 Å."]}, "run_times": {"this_property": ["r²SCAN relaxation in a fixed cell, 6 runs (16 atoms, 320 k-points, spin-polarised, 3 steps): 93 s to 2.4 min each on 16 vCPUs (AMD EPYC), summing to 12 min."]}}